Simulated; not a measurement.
{"formula": "MgCd2S3", "space_group": "Cmc2_1", "property": "lattice thermal conductivity", "of": {"temperature_K": 300}, "method": {"name": "the phonons' Boltzmann equation with three-phonon, four-phonon and isotope scattering, and wave-like tunnelling between branches, on forces from r²SCAN", "program": "The DFT code, phono3py 4.13 and FourPhonon 1.3, with our own scripts for the force constants", "known_error": "In our test of r²SCAN near 300 K on 44 crystals that are bonded in three dimensions, it lay typically 13% above single crystals' measured values and 50% above polycrystals', and one in ten was off by a factor of 2."}, "notes": ["Mg and Cd are ordered here on sites with like surroundings, over which a real sample may mix them at random. The conductivity is the ordered model's. Scattering by disorder is left out, so the disordered alloy's may be several times lower, above all where it mixes unlike masses.", "The conductivity is a mean over directions, for the perfect lattice as it is at 0 K, whether or not that survives to this temperature.", "The force constants were fitted to the forces in 118 randomly displaced supercells, with Born charges found by perturbation theory with r²SCAN.", "The strongest bonds set the cubic forces' share, which says little of a loosely held atom.", "The carriers' medians are weighted by the heat that each mode carries, and that of the free path needn't be the product of the other two. These medians follow whichever modes still carry the heat, so more scattering can raise them.", "Branches are counted from the lowest at each wavevector.", "The phonons' mesh has 810 wavevectors, and a listed mode's share of the heat is that of all its equivalent wavevectors together. The modes nearest Γ also stand for the longer waves that the mesh misses, so their shares, and those of the lowest frequencies, depend on the mesh. The four-phonon rates are sampled at random, so the lifetime and share of a mode that is scattered mostly that way can be far off.", "Tunnelling between branches is in the conductivity, and is left out of the shares of the heat and of the medians.", "The grains' walls are taken to scatter every phonon. The values by axis within one grain have the bulk crystal's tunnelling.", "An element's sites are numbered in the order in which the structure lists them.", "Wavevectors q are in the reciprocal axes of the conventional cell.", "The remaining notes are on the crystal's structure and ground state.", "The gap in r²SCAN is typically 20 to 30% too narrow, by our tests."], "values": {"conductivity_W_per_m_K": 6.7, "conductivity_by_axis_W_per_m_K": {"a": 6.0, "b": 6.7, "c": 7.4}, "isotopically_pure_conductivity_W_per_m_K": 6.9, "conductivity_in_100_nm_grains_W_per_m_K": 2.8, "conductivity_by_axis_within_one_100_nm_grain_W_per_m_K": {"a": 2.4, "b": 2.7, "c": 3.3}, "frequency_below_which_heat_is_carried_in_100_nm_grains_cm-1": {"50%": 43, "90%": 99}, "percent_of_heat_by_the_lowest_three_branches_in_100_nm_grains": 63, "lattice_thermal_diffusivity_mm2_per_s": 4.3, "isochoric_heat_capacity_MJ_per_m3_K": 1.55, "heat_carriers": {"median_free_path_nm": 180, "median_speed_km_per_s": 2.0, "median_lifetime_ps": 84, "percent_of_heat_capacity_that_carries_half_the_heat": 0.5}, "frequency_below_which_heat_is_carried_cm-1": {"50%": 33, "90%": 62}, "percent_of_heat_by_frequency_cm-1": {"0 to 20": 22, "20 to 30": 21, "30 to 40": 27, "40 to 50": 12, "50 to 60": 7, "60 to 70": 2, "70 to 80": 2, "80 to 90": 1, "90 to 100": 1, "over 100": 4}, "percent_of_heat_by_branch": {"1": 26, "2": 33, "3": 24, "4": 3, "5": 3, "6": 1, "7 to 36": 10}, "modes_that_carry_the_most_heat": [{"branch": 3, "at": "q = (1/5, 1/9, 1/9)", "equivalent_wavevectors": 8, "frequency_cm-1": 42, "speed_km_per_s": 4.1, "lifetime_ps": 67, "percent_of_heat": 3.4}, {"branch": 3, "at": "q = (0, 1/9, 1/9)", "equivalent_wavevectors": 4, "frequency_cm-1": 34, "speed_km_per_s": 4.2, "lifetime_ps": 100, "percent_of_heat": 3.1}, {"branch": 3, "at": "q = (1/5, 0, 1/9)", "equivalent_wavevectors": 4, "frequency_cm-1": 35, "speed_km_per_s": 4.2, "lifetime_ps": 100, "percent_of_heat": 3.0}, {"branch": 3, "at": "q = (1/5, 1/9, 0)", "equivalent_wavevectors": 4, "frequency_cm-1": 34, "speed_km_per_s": 4.3, "lifetime_ps": 96, "percent_of_heat": 2.9}, {"branch": 3, "at": "q = (0, 1/9, 0)", "equivalent_wavevectors": 2, "frequency_cm-1": 24, "speed_km_per_s": 4.5, "lifetime_ps": 160, "percent_of_heat": 2.9}, {"branch": 3, "at": "q = (0, 0, 1/9)", "equivalent_wavevectors": 2, "frequency_cm-1": 28, "speed_km_per_s": 4.8, "lifetime_ps": 110, "percent_of_heat": 2.6}, {"branch": 3, "at": "q = (1/5, 0, 0)", "equivalent_wavevectors": 2, "frequency_cm-1": 25, "speed_km_per_s": 4.4, "lifetime_ps": 140, "percent_of_heat": 2.6}, {"branch": 2, "at": "q = (1/5, 1/9, 1/9)", "equivalent_wavevectors": 8, "frequency_cm-1": 20, "speed_km_per_s": 2.5, "lifetime_ps": 140, "percent_of_heat": 2.5}], "heat_capacity_weighted_anharmonic_linewidth_percent_of_frequency": 1.4, "cubic_forces_at_classical_thermal_displacements_percent_of_harmonic": 24, "four_phonon_percent_of_heat_carrying_phonons_scattering": 17, "tunnelling_percent_of_conductivity": 1}, "structure": {"cell": {"a": 12.341, "b": 7.125, "c": 6.669}, "sites": [["Mg", "4a", 0, 0.1645, 0], ["Cd", "8b", 0.1652, 0.3313, 0.4989], ["S", "4a", 0, 0.1559, 0.3675], ["S", "8b", 0.1617, 0.3289, 0.8817]], "relaxed_in": "r²SCAN", "starting_structure": "a calculated one from the Alexandria database"}, "ground_state": {"method": "r²SCAN", "program": "dft", "energy_above_hull_meV_per_atom": 8, "magnetic_order": "none"}, "notes_on_the_results": {"notes": ["The conductivity would be 21% higher without four-phonon scattering, and unchanged in the relaxation-time approximation.", "Our own correction for the longest sound waves, which phono3py's mesh samples poorly, gives 15% of the conductivity.", "Tunnelling isn't calculated again for the mean values without four-phonon scattering, with one isotope of each element and in grains, but is held at 0.08 W/(m K).", "By the fitted force constants, the lowest optical mode at Γ is 49 cm⁻¹, moving the atoms mostly along a, with 79% of its kinetic energy on Cd and 18% on S (11% on S2); and the lowest mode of the waves that double the cell, at q = (0, 0, 1/2), is 39 cm⁻¹, moving the atoms mostly along a, with 76% of its kinetic energy on Cd and 21% on S (14% on S2). Under 40 cm⁻¹ the fit can be off by tens of cm⁻¹, and can hide a weak instability.", "A separate calculation of its harmonic spectrum, by frozen waves, found no imaginary mode at its own wavevectors."]}, "run_times": {"this_property": ["Drawing of randomly displaced supercells: 2 s on 4 vCPUs (AMD EPYC).", "r²SCAN single point, 118 runs: from 9 s (48 atoms, 6 k-points) to 34 s (60 atoms, 9 k-points) on 16 vCPUs (AMD EPYC), summing to 33 min.", "r²SCAN single point, 4 runs (36 atoms, 2×2×2 k-mesh): 23 to 28 s each on 4 vCPUs (AMD EPYC), summing to 1.7 min.", "r²SCAN DFPT permittivity and Born charges with their ground state (12 atoms, 72 k-points, further k-points of its own for the field's response): 21 s on 16 vCPUs (AMD EPYC).", "phono3py and FourPhonon, phonon Boltzmann transport with three-phonon scattering and randomly sampled four-phonon processes, after a fit of force constants to given forces (12 atoms, 810 three-phonon q-points): 3.9 min on 16 vCPUs (Intel Xeon).", "Together these used 10 vCPU-hours."]}}